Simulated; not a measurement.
{"material": "amorphous SiO₂/largely crystalline HfO₂ with an oxide layer of 50% Al and 50% Ba", "family": "dipole layers between amorphous silica and largely crystalline hafnia", "design": {"dopant": "Ba", "codopant": "Al", "share": 50}, "added_cations_1e14_per_cm2": {"Al": 3.63, "Ba": 3.63}, "method": "Learned potentials made this structure. NEP89 quenched the two films, and PET-MAD relaxed them, and then, with every mass set to 25 u, melted the middle of the stack at 5000 K, held it at 3200 K for 4.5 ps, cooled it to 1400 K in 9 ps and then to 100 K, and relaxed it. r²SCAN at 500 eV (PAW, Γ point, dipole correction) then relaxed it for up to 12 steps, towards 0.12 eV/Å. Atoms tagged 0 stayed where the potentials put them, and those tagged 2 moved as one body. The undoped stacks' and crystalline oxides' values were calculated beforehand in the DFT code, with the same PAW files. A threshold shift is the vacuum step of a blank, which is the same stack with a layer of HfO₂, less this stack's.", "check_against_measurements": "This method missed its check: for six elements, differences between mean shifts were 0.32 V off, where 0.25 was allowed and predicting no change gives 0.44. That supports a large change's direction, and not its size. The other quantities are unchecked. Measured with Al alone, in other stacks: +40 mV for each 10¹⁴/cm² (Suarez-Segovia et al., IEEE Electron Device Letters), and +0.12 V for 0.56 nm of its oxide (Zheng et al., IEEE Transactions on Electron Devices, 2022). No measured shift was compared for Ba.", "limits": "There is no silicon channel, gate metal or fixed charge, and the layer was put at the interface by hand. The potentials have no explicit long-range electrostatics. PET-MAD's energies favour large dipoles more than r²SCAN's do, so it probably exaggerates differences between layers. The slab's free faces can set its gap. The melt's height is fixed by an assumed volume for each oxide, which the added thickness mostly repeats.", "note": "This is one small glass. Its step scatters from glass to glass by 0.6 to 1.2 V, depending on the layer, so only the mean of many is a prediction. A state's shares are as the DFT code divides it among the atoms, and another division would give other shares.", "zero_of_the_shifts": "The blank only adds HfO₂ to HfO₂, which should shift nothing, yet its vacuum step lies 0.26 ± 0.05 V from that of the stack with no layer, for an unknown cause. So the zero of these shifts is unsure by about that much, and those from the blank were mostly more negative than the measured ones.", "threshold_shift_of_all_cells_V": {"mean": -0.695, "standard_error": 0.081, "cells": 128, "mean_from_the_stack_with_no_layer": -0.43}, "r2SCAN": {"vacuum_step_hafnia_less_silica_eV": -1.191, "slab_gap_eV": 4.423, "highest_filled_state_shares": {"O": 0.94, "Si": 0.04, "Hf": 0.0, "Ba": 0.02, "Al": 0.0}, "lowest_empty_state_shares": {"O": 0.4, "Si": 0.0, "Hf": 0.6, "Ba": 0.0, "Al": 0.0}, "threshold_shift_V": -0.334, "largest_force_left_eV_per_angstrom": 0.101, "dopants": {"Al": {"effective_coordination_number": 4.19, "oxygen_bond_angstrom": 1.792, "share_of_its_oxygens_on_Si": 0.4, "share_of_its_oxygens_on_Hf": 0.6}, "Ba": {"effective_coordination_number": 5.28, "oxygen_bond_angstrom": 2.701, "share_of_its_oxygens_on_Si": 0.55, "share_of_its_oxygens_on_Hf": 0.5}}, "Si_O_Si_bridges": 43, "oxygens_on_one_Si": 10, "O_O_bonds": 0}, "structure_from_the_learned_potentials": {"cell_angstrom": [10.5, 10.5, 29.0], "elements": "O Si Si O O O Si O O O O Si O Si Si O Si Si O O O Si Si O O O O O O O O O Si O O O Si Si O O O Si O O O O Si O Si O Si O O O O Si O O Si Si O O Si Si O O Si O Si O O O Hf O O Hf O O Hf O O O Hf Hf Hf O O Hf O O Hf O O Hf O O O Hf O O O O O O Hf Hf O O O O O O O O O O O Hf Hf O O O O O O Hf Hf O O Hf O O Hf Hf Hf O O O O Hf O Hf Hf Hf Ba Al O Ba O Al O O Ba Al O O O O Ba Al O O", "tags": "110111100111101011111011101101111001010000000011000001100111110010010000122122112221122122111222111111122111211212221221112122122211222221111221111111111111111111", "positions_angstrom": [[1.538, 2.568, 9.571], [1.628, 7.862, 9.364], [0.545, 3.571, 8.841], [10.198, 1.454, 15.854], [10.474, 4.552, 9.952], [7.076, 1.737, 14.362], [6.478, 3.251, 14.497], [4.433, 6.752, 5.254], [5.133, 9.379, 5.75], [7.355, 0.572, 9.589], [4.836, 5.503, 9.458], [10.012, 5.986, 10.572], [8.654, 0.181, 12.891], [8.955, 9.348, 6.89], [4.89, 9.47, 12.164], [5.259, 4.156, 5.31], [7.924, 7.024, 13.349], [9.534, 9.486, 12.198], [3.374, 10.238, 12.4], [4.954, 1.708, 10.104], [7.287, 6.222, 12.086], [8.358, 6.497, 8.144], [2.036, 9.762, 11.575], [6.895, 3.789, 12.963], [4.879, 3.174, 14.801], [4.256, 7.725, 7.691], [8.661, 6.373, 9.723], [10.1, 5.737, 12.132], [6.817, 6.023, 8.068], [5.945, 10.239, 13.197], [9.069, 8.093, 12.838], [4.51, 7.96, 12.559], [5.716, 0.452, 9.541], [9.848, 2.943, 7.867], [9.446, 10.3, 8.104], [4.909, 5.102, 12.02], [4.066, 5.213, 5.688], [0.744, 1.71, 10.724], [5.896, 3.523, 7.72], [5.955, 1.586, 5.795], [10.474, 4.151, 5.577], [6.244, 3.152, 6.174], [1.408, 8.662, 7.927], [2.59, 8.597, 5.687], [10.284, 9.016, 5.965], [8.441, 7.936, 7.464], [6.485, 4.862, 11.758], [9.276, 9.548, 10.618], [6.064, 0.06, 6.408], [7.864, 3.404, 5.988], [1.165, 8.214, 6.394], [2.559, 4.74, 5.24], [1.379, 4.453, 7.743], [9.712, 1.529, 10.222], [0.979, 2.323, 12.155], [1.242, 4.994, 6.192], [0.971, 6.608, 6.223], [0.326, 7.32, 10.094], [7.36, 0.179, 13.957], [8.912, 0.25, 9.574], [5.362, 9.684, 10.612], [6.796, 4.275, 10.253], [9.262, 3.897, 6.652], [3.867, 6.323, 8.481], [1.568, 0.354, 10.522], [5.434, 0.229, 7.908], [4.122, 8.143, 6.093], [2.453, 8.583, 10.569], [6.134, 4.733, 8.781], [9.126, 5.378, 7.294], [7.634, 10.082, 6.251], [3.843, 5.244, 7.287], [3.521, 4.722, 15.4], [5.486, 7.706, 21.943], [5.484, 10.429, 21.75], [0.45, 2.956, 16.993], [8.985, 7.706, 21.942], [7.237, 5.22, 23.704], [10.497, 7.759, 18.266], [7.271, 0.895, 19.997], [8.988, 10.429, 21.75], [0.235, 2.779, 23.754], [8.985, 3.927, 23.331], [9.211, 4.793, 19.495], [7.364, 2.07, 18.292], [3.734, 5.22, 23.705], [8.983, 2.455, 21.942], [3.952, 7.543, 18.023], [3.734, 8.028, 23.756], [7.235, 2.778, 23.76], [9.219, 10.331, 19.687], [0.152, 1.219, 20.155], [5.812, 8.606, 18.991], [8.987, 9.176, 23.333], [0.236, 8.028, 23.756], [0.236, 10.47, 23.707], [10.274, 8.867, 16.61], [2.062, 5.373, 19.587], [3.556, 4.026, 19.393], [3.732, 1.14, 20.166], [7.38, 6.124, 20.075], [8.678, 8.488, 19.077], [0.532, 9.356, 19.36], [0.234, 5.22, 23.705], [1.986, 3.926, 23.331], [7.191, 7.246, 18.435], [5.477, 6.102, 18.2], [2.172, 3.305, 15.892], [7.235, 10.469, 23.707], [3.798, 6.529, 20.107], [8.701, 0.51, 17.865], [8.987, 5.18, 21.747], [0.111, 6.302, 20.1], [1.986, 10.429, 21.75], [5.486, 5.18, 21.748], [5.486, 2.455, 21.944], [5.607, 1.128, 17.879], [5.486, 3.926, 23.331], [7.235, 6.591, 22.231], [2.792, 5.634, 13.748], [0.663, 4.151, 18.826], [9.033, 3.212, 18.144], [1.986, 2.454, 21.942], [3.438, 9.587, 18.636], [3.735, 2.779, 23.757], [3.735, 1.34, 22.233], [5.278, 4.859, 19.715], [7.236, 8.028, 23.758], [1.984, 5.18, 21.748], [1.986, 9.176, 23.332], [1.714, 1.42, 17.865], [4.797, 8.281, 16.37], [0.234, 6.59, 22.23], [5.486, 9.176, 23.333], [0.234, 1.34, 22.231], [1.985, 7.706, 21.94], [3.735, 10.47, 23.708], [3.298, 5.918, 16.861], [1.878, 7.112, 18.385], [1.958, 0.366, 19.473], [10.09, 4.514, 15.929], [7.234, 1.34, 22.233], [3.735, 6.591, 22.23], [5.223, 10.453, 19.479], [3.602, 2.853, 11.644], [5.946, 7.327, 15.445], [2.469, 6.506, 9.18], [0.629, 6.955, 14.216], [7.966, 10.047, 15.302], [4.335, 6.336, 13.126], [7.329, 3.949, 15.691], [6.838, 3.617, 19.404], [3.584, 0.948, 16.17], [8.464, 5.348, 16.046], [9.082, 6.065, 17.929], [0.692, 9.467, 12.522], [6.819, 7.914, 14.057], [7.28, 6.74, 16.468], [9.66, 3.316, 13.553], [9.388, 10.427, 16.289], [8.68, 6.036, 14.387], [5.132, 5.968, 14.673]]}, "structure_after_r2SCAN": {"cell_angstrom": [10.5, 10.5, 29.0], "elements": "O Si Si O O O Si O O O O Si O Si Si O Si Si O O O Si Si O O O O O O O O O Si O O O Si Si O O O Si O O O O Si O Si O Si O O O O Si O O Si Si O O Si Si O O Si O Si O O O Hf O O Hf O O Hf O O O Hf Hf Hf O O Hf O O Hf O O Hf O O O Hf O O O O O O Hf Hf O O O O O O O O O O O Hf Hf O O O O O O Hf Hf O O Hf O O Hf Hf Hf O O O O Hf O Hf Hf Hf Ba Al O Ba O Al O O Ba Al O O O O Ba Al O O", "tags": "110111100111101011111011101101111001010000000011000001100111110010010000122122112221122122111222111111122111211212221221112122122211222221111221111111111111111111", "positions_angstrom": [[1.548, 2.533, 9.502], [1.633, 7.859, 9.35], [0.545, 3.571, 8.841], [10.149, 1.577, 15.457], [10.51, 4.535, 9.978], [7.057, 1.799, 14.246], [6.464, 3.301, 14.435], [4.433, 6.752, 5.254], [5.133, 9.379, 5.75], [7.345, 0.615, 9.575], [4.829, 5.492, 9.453], [10.034, 5.995, 10.542], [8.586, 0.221, 12.758], [8.955, 9.348, 6.89], [4.823, 9.525, 12.094], [5.259, 4.156, 5.31], [7.891, 7.073, 13.187], [9.507, 9.52, 12.133], [3.321, 10.307, 12.318], [4.947, 1.733, 10.089], [7.297, 6.285, 11.902], [8.358, 6.497, 8.144], [1.998, 9.777, 11.511], [6.898, 3.911, 12.953], [4.874, 3.232, 14.733], [4.256, 7.725, 7.691], [8.671, 6.333, 9.708], [10.162, 5.769, 12.096], [6.817, 6.023, 8.068], [5.848, 10.338, 13.119], [9.082, 8.119, 12.764], [4.42, 8.031, 12.517], [5.708, 0.479, 9.526], [9.848, 2.943, 7.867], [9.446, 10.3, 8.104], [4.903, 5.191, 11.98], [4.066, 5.213, 5.688], [0.771, 1.637, 10.636], [5.896, 3.523, 7.72], [5.955, 1.586, 5.795], [10.474, 4.151, 5.577], [6.244, 3.152, 6.174], [1.408, 8.662, 7.927], [2.59, 8.597, 5.687], [10.284, 9.016, 5.965], [8.441, 7.936, 7.464], [6.47, 4.924, 11.714], [9.242, 9.534, 10.556], [6.064, 0.06, 6.408], [7.864, 3.404, 5.988], [1.165, 8.214, 6.394], [2.559, 4.74, 5.24], [1.379, 4.453, 7.743], [9.71, 1.535, 10.205], [1.08, 2.209, 12.069], [1.242, 4.994, 6.192], [0.971, 6.608, 6.223], [0.302, 7.33, 10.02], [7.293, 0.239, 13.816], [8.892, 0.266, 9.553], [5.34, 9.698, 10.558], [6.778, 4.253, 10.242], [9.262, 3.897, 6.652], [3.867, 6.323, 8.481], [1.507, 0.25, 10.347], [5.434, 0.229, 7.908], [4.122, 8.143, 6.093], [2.442, 8.538, 10.589], [6.134, 4.733, 8.781], [9.126, 5.378, 7.294], [7.634, 10.082, 6.251], [3.843, 5.244, 7.287], [3.509, 4.744, 15.329], [5.536, 7.898, 21.53], [5.535, 10.622, 21.337], [0.451, 3.018, 16.672], [9.035, 7.898, 21.529], [7.287, 5.412, 23.291], [10.522, 7.983, 17.96], [7.286, 1.137, 19.561], [9.038, 10.621, 21.337], [0.285, 2.971, 23.341], [9.036, 4.119, 22.918], [9.332, 4.97, 19.142], [7.365, 2.35, 17.71], [3.785, 5.412, 23.292], [9.034, 2.647, 21.529], [3.971, 7.814, 17.771], [3.785, 8.22, 23.344], [7.285, 2.97, 23.347], [9.224, 10.603, 19.285], [0.198, 1.443, 19.744], [5.819, 8.832, 18.603], [9.037, 9.368, 22.92], [0.286, 8.22, 23.343], [0.286, 10.663, 23.294], [10.287, 9.022, 16.248], [2.203, 5.523, 18.974], [3.645, 4.16, 19.192], [3.787, 1.338, 19.753], [7.416, 6.291, 19.693], [8.69, 8.731, 18.72], [0.545, 9.575, 19.017], [0.284, 5.413, 23.292], [2.036, 4.118, 22.918], [7.224, 7.465, 18.112], [5.501, 6.35, 17.824], [2.124, 3.36, 15.514], [7.285, 10.661, 23.294], [3.816, 6.757, 19.692], [8.713, 0.743, 17.465], [9.037, 5.372, 21.334], [0.213, 6.495, 19.651], [2.036, 10.621, 21.337], [5.536, 5.372, 21.335], [5.536, 2.647, 21.531], [5.638, 1.292, 17.416], [5.536, 4.119, 22.918], [7.285, 6.783, 21.818], [2.762, 5.716, 13.713], [0.732, 4.283, 18.446], [9.107, 3.366, 17.866], [2.036, 2.646, 21.529], [3.484, 9.814, 18.241], [3.786, 2.971, 23.344], [3.785, 1.532, 21.82], [5.344, 5.059, 19.322], [7.286, 8.22, 23.345], [2.035, 5.372, 21.335], [2.036, 9.368, 22.919], [1.725, 1.514, 17.449], [4.651, 8.377, 15.983], [0.285, 6.782, 21.817], [5.536, 9.368, 22.92], [0.284, 1.532, 21.818], [2.035, 7.898, 21.527], [3.786, 10.662, 23.295], [3.177, 5.679, 17.006], [1.917, 7.462, 17.89], [2.004, 0.545, 19.106], [10.087, 4.597, 15.63], [7.285, 1.532, 21.82], [3.785, 6.783, 21.817], [5.322, 10.722, 19.082], [3.531, 3.073, 11.412], [5.914, 7.427, 15.222], [2.467, 6.492, 9.176], [0.577, 6.962, 14.199], [7.881, 10.068, 15.138], [4.281, 6.404, 13.076], [7.304, 3.909, 15.724], [6.799, 3.787, 18.902], [3.598, 0.874, 15.768], [8.471, 5.436, 15.875], [9.12, 6.212, 17.564], [0.654, 9.548, 12.47], [6.75, 7.981, 13.805], [7.3, 6.91, 16.186], [9.682, 3.331, 13.311], [9.38, 10.55, 15.953], [8.572, 6.026, 14.197], [5.114, 5.998, 14.598]]}, "run_times": ["melt and quench of 2 cells with the learned potential PET-MAD, 64 runs (162 atoms): 2,515 to 5,271 s each on 4 vCPUs (AMD EPYC, Intel Xeon).", "r²SCAN relaxation, 128 runs (162 atoms): 84 to 915 s each on 16 vCPUs (AMD EPYC, Intel Xeon).", "HSE06 single point, 4 runs (162 atoms): 379 to 1,149 s each on 16 vCPUs (AMD EPYC, Intel Xeon)."]}